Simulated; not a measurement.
{"material": "Bi(0001) on SnO₂(110) (rutile structure)", "family": "metal films on oxides and halides", "design": {"metal": "Bi(0001)", "substrate": "SnO2(110)"}, "interface": "Bi(0001) on SnO₂(110) (rutile structure)", "metal_structure": "α-arsenic", "model": "A clean film on a clean face, at 0 K. It is strained to a common cell with at least six of its atoms to a layer, and never to a smaller one or a multiple of that, even where the two lattices match, so it usually meets the face at many different sites. The work of adhesion is the work to part them, or twice the metal's surface energy if that is less. The contact angle follows from it by the Young–Dupré equation.", "method": "r²SCAN+rVV10 with PAW at 450 eV, in the DFT code. The learned potential PET-MAD searched for the face's reconstruction and the film's placing, and DFT relaxed the lowest that it found, with the ceramic's lower half held and the film's outer layers rigid. There is no dipole correction. Each material's crystal and surface energy, and an insulator's band edges, were calculated once beforehand, and aren't among this design's timed runs.", "check_against_measurements": {"summary": "The work of adhesion was compared with published wetting, mostly read at second hand (Harding 1970, Ogino 1973, Li 1992, Gladkikh 2015, and others). Nearly all is of liquid drops, whose works were divided by 0.78, the median ratio of the liquids' measured tensions to the calculated surface energies. On 46 pairs, changes were 0.73 J/m² off, against 0.84 for predicting none, but changes of substrate alone were no better than predicting none, and Fe, Co and Ni on silica came out about 1 J/m² too low. So the least change is supported only for a change of metal. A single contact angle, fitted to all pairs, does better, at 0.60. Pairs that reacted in the laboratory were left out, though some are allowed here, such as Ti on MgO. The angle was not scored, and the height and the barrier are unchecked. Three pairs that were found later, on Y₂O₃ and BaTiO₃, were missed by 0.4 to 0.6 J/m², and leave those figures nearly as they are. Only 16 of the listed crystals were compared, so the rest are unchecked, as are films of Sb, Bi and compounds.", "properties": {"work of adhesion": {"bar": "missed, with an error in a change of 0.73 J/m² where at most 0.45 was allowed, and 73% of signs right where 80% were needed", "least_change_taken_as_resolved": "0.8 J/m²"}}, "failed": {"a work of adhesion's change between two substrates": "an error in a change of 0.68 J/m², against a bar of 0.45 and 0.60 for predicting no change"}}, "warnings": ["A barrier below about 1 eV may be no barrier at all, since r²SCAN's Fermi level stops near its own conduction edge, which lies up to 0.8 eV below HSE06's.", "There is no spin–orbit coupling, which weakens the bonds of metallic bismuth, and lowers the conduction edge of a compound of lead or bismuth."], "caution": "Some of these results are doubtful; see the notes after them.", "work_of_adhesion_J_per_m2": 0.62, "work_to_part_J_per_m2": 0.69, "work_to_part_before_sides_relax_J_per_m2": 0.81, "work_to_part_by_PET_MAD_J_per_m2": 0.4, "given_back_as_sides_relax_J_per_m2": {"film": 0.02, "ceramic": 0.1}, "contact_angle_degrees": 0, "metal_surface_energy_J_per_m2": 0.31, "ceramic_surface_energy_mean_of_both_faces_J_per_m2": 1.61, "first_layer_above_highest_ceramic_atom_angstrom": 2.06, "first_layer_to_nearest_ceramic_atom": {"Bi–O": {"least_angstrom": 2.3, "mean_angstrom": 2.92, "film_atoms": 6, "film_atoms_near_the_least": 2, "near_means_within_angstrom": 0.35}, "Bi–Sn": {"least_angstrom": 3.29, "mean_angstrom": 3.65, "film_atoms": 6, "film_atoms_near_the_least": 2, "near_means_within_angstrom": 0.35}}, "in_the_top_angstrom_of_a_cell_of_the_bare_face": "1 O", "area_angstrom2": 107.3, "film_principal_strains": [0.0368, -0.0254], "angle_as_laid_between_film_shortest_in_plane_bond_and_face_shortest_repeat_degrees": 14.7, "k_mesh": [3, 2, 1], "electron_barrier_with_HSE06_edges_eV": -0.47, "ceramic_HSE06_gap_on_its_mesh_eV": 2.92, "barrier_range_over_the_middle_atoms_eV": 0.93, "barrier_definition": "The bulk's HSE06 conduction edge, lined up on the electrostatic potential at the slab's middle atoms, less the slab's r²SCAN+rVV10 Fermi level. The range is the span of those atoms' line-ups. That span is between single sites of a thin, relaxed slab, and isn't the mean's error. In 173 test designs the innermost atoms alone moved the mean by at most about 0.25 eV.", "bulk_HSE06_and_r2SCAN_edges_seconds_on_16_CPUs": 33, "crystals": ["Bi is indexed in R-3m, with a = 4.521 Å, c = 12.034 Å, as DFT relaxed it. It started from the Crystallography Open Database's entry 9009658, which PET-MAD relaxed first."], "structure_relaxed_by_PET_MAD": {"cell_angstrom": [[-6.712, -6.395, 0.0], [6.712, -9.592, 0.0], [0.0, 0.0, 32.4]], "elements": ["O", "O", "O", "O", "O", "Sn", "Sn", "Sn", "Sn", "Sn", "Sn", "Sn", "Sn", "Sn", "Sn", "O", "O", "O", "O", "O", "O", "O", "O", "O", "O", "O", "O", "O", "O", "O", "O", "O", "O", "O", "O", "Sn", "Sn", "Sn", "Sn", "Sn", "Sn", "Sn", "Sn", "Sn", "Sn", "O", "O", "O", "O", "O", "O", "O", "O", "O", "O", "O", "O", "O", "O", "O", "O", "O", "O", "O", "O", "Sn", "Sn", "Sn", "Sn", "Sn", "Sn", "Sn", "Sn", "Sn", "Sn", "O", "O", "O", "O", "O", "O", "O", "O", "O", "O", "O", "O", "O", "O", "O", "Bi", "Bi", "Bi", "Bi", "Bi", "Bi", "Bi", "Bi", "Bi", "Bi", "Bi", "Bi", "Bi", "Bi", "Bi", "Bi", "Bi", "Bi", "Bi", "Bi", "Bi", "Bi", "Bi", "Bi", "Bi", "Bi", "Bi", "Bi", "Bi", "Bi", "Bi", "Bi", "Bi", "Bi", "Bi", "Bi"], "positions_angstrom": [[3.355, -6.395, 5.5], [-3.357, -9.592, 5.5], [-3.357, -6.395, 5.5], [3.355, -12.79, 5.5], [3.355, -9.592, 5.5], [-0.0, -12.79, 6.886], [-0.0, -9.592, 6.886], [-0.0, -6.395, 6.886], [-0.0, -3.198, 6.886], [-0.0, -0.0, 6.886], [3.356, -4.796, 6.672], [-3.356, -7.994, 6.672], [-3.356, -4.796, 6.672], [3.356, -11.191, 6.672], [3.356, -7.994, 6.672], [1.244, -4.796, 6.657], [-5.468, -7.994, 6.657], [1.244, -14.389, 6.657], [1.244, -11.191, 6.657], [1.244, -7.994, 6.657], [-1.244, -11.191, 6.657], [-1.244, -7.994, 6.657], [-1.244, -4.796, 6.657], [-1.244, -1.599, 6.657], [5.467, -7.994, 6.657], [3.356, -6.395, 8.12], [-3.355, -9.592, 8.12], [-3.355, -6.395, 8.12], [-3.355, -3.198, 8.12], [3.356, -9.592, 8.12], [-0.0, -12.79, 8.879], [-0.0, -9.592, 8.879], [-0.0, -6.395, 8.879], [-0.0, -3.197, 8.879], [6.712, -9.592, 8.879], [3.356, -6.395, 10.178], [-3.356, -9.592, 10.178], [-3.356, -6.395, 10.178], [-3.356, -3.197, 10.178], [3.356, -9.592, 10.178], [-0.0, -11.191, 10.178], [-0.0, -7.994, 10.178], [-0.0, -4.796, 10.178], [-0.0, -1.599, 10.178], [0.0, -14.388, 10.178], [-2.052, -11.191, 10.178], [-2.052, -7.994, 10.178], [-2.052, -4.796, 10.178], [4.66, -11.191, 10.178], [4.66, -7.994, 10.178], [2.052, -4.796, 10.178], [-4.66, -7.994, 10.178], [-4.66, -4.796, 10.178], [2.052, -11.191, 10.178], [2.052, -7.994, 10.178], [-0.015, -12.794, 11.488], [-0.02, -9.602, 11.494], [-0.001, -6.393, 11.538], [0.024, -3.188, 11.483], [0.01, 0.002, 11.492], [3.378, -6.406, 12.272], [-3.361, -9.59, 12.311], [-3.37, -6.375, 12.272], [3.355, -12.783, 12.274], [3.364, -9.602, 12.259], [0.001, -12.793, 13.466], [0.006, -9.604, 13.483], [-0.007, -6.394, 13.577], [0.016, -3.179, 13.461], [6.723, -9.581, 13.473], [3.354, -4.825, 13.644], [-3.347, -7.957, 13.645], [-3.334, -4.771, 13.671], [3.362, -11.19, 13.67], [3.346, -8.022, 13.637], [1.272, -4.763, 13.74], [-5.447, -7.978, 13.803], [1.262, -14.383, 13.759], [1.255, -11.208, 13.696], [1.255, -8.016, 13.711], [-1.259, -11.202, 13.791], [-1.268, -8.034, 13.733], [-1.245, -4.751, 13.709], [-1.239, -1.583, 13.702], [5.465, -7.988, 13.766], [3.338, -6.42, 14.9], [-3.37, -9.594, 14.927], [-3.309, -6.383, 14.908], [3.365, -12.774, 14.924], [3.376, -9.591, 14.897], [2.006, -14.887, 17.134], [3.222, -19.118, 17.188], [4.277, -23.434, 17.11], [-1.424, -18.14, 17.101], [-0.144, -22.352, 17.017], [7.686, -20.214, 17.154], [6.841, -22.659, 18.748], [1.143, -17.351, 18.669], [2.379, -21.692, 18.657], [3.499, -25.934, 18.736], [-2.103, -20.648, 18.641], [5.865, -18.384, 18.688], [2.525, -12.468, 21.276], [3.644, -16.732, 21.276], [4.763, -20.995, 21.276], [-0.83, -15.666, 21.276], [0.288, -19.929, 21.276], [1.407, -24.192, 21.276], [1.78, -14.955, 22.889], [2.898, -19.218, 22.889], [4.017, -23.482, 22.889], [-1.576, -18.153, 22.889], [-0.458, -22.416, 22.889], [7.373, -20.284, 22.889], [6.627, -22.771, 25.287], [1.034, -17.442, 25.287], [2.152, -21.705, 25.287], [3.271, -25.969, 25.287], [-2.322, -20.64, 25.287], [5.508, -18.508, 25.287], [2.525, -12.468, 26.9], [3.644, -16.732, 26.9], [4.763, -20.995, 26.9], [-0.83, -15.666, 26.9], [0.288, -19.929, 26.9], [1.407, -24.192, 26.9]]}, "structure_relaxed_by_DFT": {"cell_angstrom": [[-6.712, -6.395, 0.0], [6.712, -9.592, 0.0], [0.0, 0.0, 32.4]], "elements": ["O", "O", "O", "O", "O", "Sn", "Sn", "Sn", "Sn", "Sn", "Sn", "Sn", "Sn", "Sn", "Sn", "O", "O", "O", "O", "O", "O", "O", "O", "O", "O", "O", "O", "O", "O", "O", "O", "O", "O", "O", "O", "Sn", "Sn", "Sn", "Sn", "Sn", "Sn", "Sn", "Sn", "Sn", "Sn", "O", "O", "O", "O", "O", "O", "O", "O", "O", "O", "O", "O", "O", "O", "O", "O", "O", "O", "O", "O", "Sn", "Sn", "Sn", "Sn", "Sn", "Sn", "Sn", "Sn", "Sn", "Sn", "O", "O", "O", "O", "O", "O", "O", "O", "O", "O", "O", "O", "O", "O", "O", "Bi", "Bi", "Bi", "Bi", "Bi", "Bi", "Bi", "Bi", "Bi", "Bi", "Bi", "Bi", "Bi", "Bi", "Bi", "Bi", "Bi", "Bi", "Bi", "Bi", "Bi", "Bi", "Bi", "Bi", "Bi", "Bi", "Bi", "Bi", "Bi", "Bi", "Bi", "Bi", "Bi", "Bi", "Bi", "Bi"], "positions_angstrom": [[3.355, -6.395, 5.5], [-3.357, -9.592, 5.5], [-3.357, -6.395, 5.5], [3.355, -12.79, 5.5], [3.355, -9.592, 5.5], [-0.0, -12.79, 6.886], [-0.0, -9.592, 6.886], [-0.0, -6.395, 6.886], [-0.0, -3.198, 6.886], [-0.0, -0.0, 6.886], [3.356, -4.796, 6.672], [-3.356, -7.994, 6.672], [-3.356, -4.796, 6.672], [3.356, -11.191, 6.672], [3.356, -7.994, 6.672], [1.244, -4.796, 6.657], [-5.468, -7.994, 6.657], [1.244, -14.389, 6.657], [1.244, -11.191, 6.657], [1.244, -7.994, 6.657], [-1.244, -11.191, 6.657], [-1.244, -7.994, 6.657], [-1.244, -4.796, 6.657], [-1.244, -1.599, 6.657], [5.467, -7.994, 6.657], [3.356, -6.395, 8.12], [-3.355, -9.592, 8.12], [-3.355, -6.395, 8.12], [-3.355, -3.198, 8.12], [3.356, -9.592, 8.12], [-0.0, -12.79, 8.879], [-0.0, -9.592, 8.879], [-0.0, -6.395, 8.879], [-0.0, -3.197, 8.879], [6.712, -9.592, 8.879], [3.356, -6.395, 10.178], [-3.356, -9.592, 10.178], [-3.356, -6.395, 10.178], [-3.356, -3.197, 10.178], [3.356, -9.592, 10.178], [0.0, -11.191, 10.178], [0.0, -7.994, 10.178], [0.0, -4.796, 10.178], [0.0, -1.599, 10.178], [0.0, -14.388, 10.178], [-2.052, -11.191, 10.178], [-2.052, -7.994, 10.178], [-2.052, -4.796, 10.178], [4.66, -11.191, 10.178], [4.66, -7.994, 10.178], [2.052, -4.796, 10.178], [-4.66, -7.994, 10.178], [-4.66, -4.796, 10.178], [2.052, -11.191, 10.178], [2.052, -7.994, 10.178], [-0.02, -12.797, 11.477], [-0.016, -9.602, 11.485], [-0.0, -6.391, 11.522], [0.022, -3.187, 11.475], [0.014, 0.003, 11.484], [3.372, -6.407, 12.24], [-3.367, -9.592, 12.262], [-3.375, -6.378, 12.246], [3.358, -12.787, 12.245], [3.37, -9.6, 12.23], [-0.006, -12.798, 13.474], [0.001, -9.608, 13.501], [-0.01, -6.395, 13.589], [0.008, -3.183, 13.472], [6.718, -9.586, 13.483], [3.348, -4.82, 13.615], [-3.346, -7.964, 13.619], [-3.334, -4.769, 13.639], [3.352, -11.19, 13.634], [3.334, -8.022, 13.607], [1.275, -4.763, 13.707], [-5.438, -7.982, 13.748], [1.274, -14.382, 13.696], [1.271, -11.218, 13.595], [1.266, -8.017, 13.65], [-1.276, -11.212, 13.735], [-1.283, -8.029, 13.672], [-1.267, -4.752, 13.651], [-1.265, -1.584, 13.628], [5.445, -7.998, 13.725], [3.327, -6.422, 14.866], [-3.356, -9.593, 14.879], [-3.314, -6.378, 14.882], [3.353, -12.77, 14.902], [3.348, -9.596, 14.868], [1.968, -14.96, 16.947], [3.133, -19.157, 17.17], [4.286, -23.461, 17.006], [-1.413, -18.203, 16.88], [-0.19, -22.382, 16.869], [7.68, -20.234, 16.889], [6.867, -22.662, 18.596], [1.05, -17.356, 18.621], [2.309, -21.786, 18.588], [3.487, -26.004, 18.564], [-2.139, -20.677, 18.485], [5.862, -18.452, 18.526], [2.554, -12.445, 21.036], [3.673, -16.708, 21.036], [4.791, -20.971, 21.036], [-0.802, -15.642, 21.036], [0.317, -19.906, 21.036], [1.435, -24.169, 21.036], [1.808, -14.932, 22.649], [2.927, -19.195, 22.649], [4.046, -23.458, 22.649], [-1.548, -18.129, 22.649], [-0.429, -22.392, 22.649], [7.402, -20.261, 22.649], [6.656, -22.748, 25.047], [1.062, -17.419, 25.047], [2.181, -21.682, 25.047], [3.3, -25.945, 25.047], [-2.293, -20.616, 25.047], [5.537, -18.484, 25.047], [2.554, -12.445, 26.66], [3.673, -16.708, 26.66], [4.791, -20.971, 26.66], [-0.802, -15.642, 26.66], [0.317, -19.906, 26.66], [1.435, -24.169, 26.66]]}, "work_of_adhesion_is_capped": "The calculated work to part is larger than the metal's own work of cohesion, so the work of adhesion is the latter. The work to part is the interface's, and a margin of under about 0.1 J/m² doesn't settle which would break first.", "notes_on_the_results": {"known_limit": "The size of a negative barrier is unsure. Such a value says only that this method finds no barrier, with r²SCAN+rVV10's Fermi level above even HSE06's bulk conduction edge. Electrons can then enter the ceramic and bend its bands over 1 to 3 nm, so the value depends on the depth at which it's read, which here is the middle of a thin slab. On TiO₂ and titanates, and less so on NaTaO₃ and WO₃, a negative value may come more from the line-up than from bending, as it depends on which atoms place the edge. Which atoms place the edge correctly wasn't established."}, "run_times": ["search of a film's placings with PET-MAD (126 atoms): 121 s on 16 vCPUs (AMD EPYC).", "r²SCAN+rVV10 relaxation of a slab, 5 runs (36 to 126 atoms): 58 to 330 s each on 16 vCPUs (AMD EPYC, Intel Xeon).", "r²SCAN+rVV10 levels of a slab (126 atoms): 93 s on 16 vCPUs (AMD EPYC)."]}